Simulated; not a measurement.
{"property": "how strain changes a hop's barrier", "host": "bixbyite In2O3", "formula": "In2O3", "defect": "an interstitial K", "symbol": "K_i", "method": "Plane-wave PAW DFT, in a supercell of 160 sites with one k-point away from Γ, Gaussian smearing of 0.01 eV and no symmetry, at 0 K and without vibrations, dispersion or spin–orbit coupling. The starts are the lowest form and the highest saddle of the lowest path for long-range travel that a search with elastic bands had found in r²SCAN, without strain and with an older build. r²SCAN relaxed the atoms to 0.005 eV/Å without strain, and to 0.01 at each strain of the series. The saddle, to twice those forces, came from a minimum-mode search that tested its curvature and order once but not its ends, and was mostly followed by relaxations across that mode and our own Newton steps along it. HSE06 and PBEsol each moved the atoms again, without strain. Each method has its own lattice and elastic constants, and its cutoff's middle is 570 eV in r²SCAN, 510 eV in HSE06 and 510 eV in PBEsol. Each relaxed cell was searched for lower electronic states. A strained one starts from the unstrained structure and magnetic order, so another form may come lower under strain. Dipoles come from the stress less the perfect supercell's, averaged over the defect's own symmetry. Charged formation energies have Kumagai and Oba's correction, with r²SCAN's static permittivity and its slope in the strain. Their dipoles take the band edge's own slope, in place of the program's estimated offset. A barrier is a plain difference of energies.", "known_error": "This kind missed its check against measurements. The main methods missed five measured migration volumes, all small, by 93% of their mean size on average. Only one was in a host with a gap, germanium, where r²SCAN has the right sign but over twice the size. No saddle's anisotropy was checked. A migration volume can depend on the supercell's size, mostly in oxides and Ge. In r²SCAN a larger supercell changed 13 of 77 migration volumes by over 10% and 0.5 Å³, with a median of 19% among those. Ten of them were among the 32 in oxides, and two among the five in Ge.", "definitions": "Strain and stress are positive in tension. The conventional cell's a lies along x and its b in the plane of x and y, and tensors are listed as xx, yy, zz, yz, xz and xy. The elastic dipole is minus the formation energy's slope in the strain, with the atoms' chemical potentials fixed. The relaxation volume is that energy's slope in the pressure, where 1 Å³ is 6.24 meV/GPa. It's the crystal's change of volume at a fixed number of sites. An atom's listed neighbours are only its nearest, and may leave out bonds that are over about a tenth longer. A charged defect's values depend on where its electrons go, and have the Fermi level tied to the valence band's top unless they name the conduction band. Where a strain splits either edge, dipoles and slopes take its mean. The barrier is the saddle's energy over the lowest form's, which needn't lie beside it, and leaves out the defect's formation. The migration dipole is the saddle's less the mean over the lowest form's orientations, and a positive migration volume means that pressure raises the barrier. Under biaxial strain the crystal is a film on the named plane with a free face, and under uniaxial stress a bar along the named direction with free sides, both by linear elasticity. Slopes are for the printed orientation under each equivalent plane or direction. The series takes at each sign the one that lowers the energy most, as if the defect could turn, and does so for the form and the saddle separately, so it gives the easiest copy of this hop, which needn't be enough for long-range travel. The barrier's slopes hold only while a strain splits the lowest form's orientations by less than kT.", "notes": ["Another form lay within 0.15 eV of the lowest, and could fall below it under strain.", "This charge needn't be the stable one at a given Fermi level."], "host_crystal": {"space_group": "Ia-3", "a_b_c_Å": {"r²SCAN": [10.157, 10.157, 10.157], "HSE06": [10.139, 10.139, 10.139], "PBEsol": [10.161, 10.161, 10.161]}, "volume_per_atom_Å3": {"r²SCAN": 13.1, "HSE06": 13.03, "PBEsol": 13.11}, "bulk_modulus_GPa": {"r²SCAN": 169, "HSE06": 171, "PBEsol": 159}, "elastic_constants_in_r²SCAN_GPa": {"C11": 254, "C12": 127, "C44": 65}, "band_gap_eV": {"r²SCAN": 1.67, "HSE06": 2.64, "PBEsol": 1.04}, "gap_under_pressure_meV_per_GPa": {"r²SCAN": 33.7, "HSE06": 37.1, "PBEsol": 33.1}}, "lowest_form": {"charge": 1, "net_spin_μB": 0, "structure_in_r²SCAN": {"point_group_within_0.1_Å": "3", "in_words": "One K lies between the sites, with 3 O at 2.40 Å, 3 O at 2.61 Å, 3 In at 2.65 Å and 1 In at 2.96 Å. The host's other largest moves are In by 0.45 Å, In by 0.45 Å, In by 0.45 Å and O by 0.33 Å.", "nearest_atoms_Å": ["K 0.00 0.00 0.00", "O -0.91 -0.19 -2.21", "O -0.19 2.21 0.91", "O 2.21 -0.91 0.20", "O -2.58 -0.27 0.20", "O -0.27 -0.19 2.59", "O -0.19 -2.59 0.27", "In 1.31 1.18 1.98", "In 1.18 -1.98 -1.30", "In -1.98 1.30 -1.18", "In -1.71 -1.71 1.71"]}, "Bader_charges_and_volumes_in_r²SCAN": "K +0.74 e and 13.2 Å³; the perfect host's In +1.96 e and 12.3 Å³; the perfect host's O -1.30 e and 13.6 Å³", "elastic_dipole_eV": {"r²SCAN": [21.2, 21.2, 21.2, 4.8, 4.8, -4.8], "HSE06": [21.6, 21.6, 21.6, 5.0, 5.0, -5.0], "PBEsol": [19.8, 19.8, 19.8, 4.1, 4.1, -4.1]}, "relaxation_volume_Å3": {"r²SCAN": 20.1, "HSE06": 20.2, "PBEsol": 19.9}, "relaxation_volume_with_the_Fermi_level_at_the_conduction_band_Å3": {"r²SCAN": 25.5, "HSE06": 26.2, "PBEsol": 25.2}}, "saddle": {"charge": 1, "net_spin_μB": 0, "structure_in_r²SCAN": {"point_group_within_0.1_Å": "2", "in_words": "One K lies between the sites, with 2 O at 2.17 Å, 2 O at 2.33 Å, 2 O at 2.57 Å, 1 In at 2.60 Å and 5 In at 2.77 to 2.91 Å. The host's other largest moves are O by 0.36 Å and O by 0.36 Å.", "nearest_atoms_Å": ["K 0.00 0.00 0.00", "O 1.36 0.92 1.41", "O -1.36 -0.91 1.41", "O 1.22 -1.53 -1.25", "O -1.22 1.53 -1.25", "O 1.56 1.34 -1.55", "O -1.56 -1.34 -1.55", "In 0.00 0.00 -2.60", "In -2.76 -0.07 -0.19", "In 2.76 0.08 -0.19", "In -0.33 -2.75 -0.30", "In 0.33 2.75 -0.30", "In 0.00 0.00 2.91"]}, "Bader_charges_and_volumes_in_r²SCAN": "K +0.67 e and 12.0 Å³", "elastic_dipole_eV": {"r²SCAN": [25.9, 20.5, 27.5, 0.0, 0.0, 2.4], "HSE06": [27.2, 20.2, 28.3, 0.0, 0.0, 2.1], "PBEsol": [23.6, 19.5, 25.3, 0.0, 0.0, 2.6]}, "relaxation_volume_Å3": {"r²SCAN": 23.4, "HSE06": 23.6, "PBEsol": 23.0}, "relaxation_volume_with_the_Fermi_level_at_the_conduction_band_Å3": {"r²SCAN": 28.8, "HSE06": 29.6, "PBEsol": 28.3}}, "hop": {"largest_moves_between_its_ends": "K by (-1.8, 3.3, 0.0) Å and In by (0.6, -0.8, 0.0) Å", "barrier_eV": {"r²SCAN": 1.85, "HSE06": 1.83, "PBEsol": 1.64}, "migration_dipole_eV": {"r²SCAN": [4.8, -0.7, 6.3, 0.0, 0.0, 2.4], "HSE06": [5.6, -1.3, 6.7, 0.0, 0.0, 2.1], "PBEsol": [3.8, -0.3, 5.5, 0.0, 0.0, 2.6]}, "migration_volume_Å3": {"r²SCAN": 3.3, "HSE06": 3.4, "PBEsol": 3.0}, "slopes_of_the_barrier": {"meV_per_%_of_biaxial_strain": {"(0 0 1)": {"r²SCAN": 22, "HSE06": 23, "PBEsol": 20}, "(0 1 0)": {"r²SCAN": -117, "HSE06": -135, "PBEsol": -95}, "(1 0 0)": {"r²SCAN": -9, "HSE06": 1, "PBEsol": -15}}, "meV_per_%_of_strain_under_uniaxial_stress": {"[1 1 0]": {"r²SCAN": -24, "HSE06": -20, "PBEsol": -28}, "[1 -1 0]": {"r²SCAN": 40, "HSE06": 35, "PBEsol": 42}, "[1 0 -1], [1 0 1]": {"r²SCAN": -40, "HSE06": -46, "PBEsol": -32}, "[0 1 -1], [0 1 1]": {"r²SCAN": -3, "HSE06": 0, "PBEsol": -5}}}, "classical_rates_with_an_assumed_prefactor_of_1e13_per_s": {"at_400_°C": {"log10_of_hops_per_s": {"r²SCAN": -0.8, "HSE06": -0.7, "PBEsol": 0.8}, "factor_at_1_GPa_of_pressure": {"r²SCAN": 0.7, "HSE06": 0.69, "PBEsol": 0.72}, "range_of_the_methods_in_decades": 1.6}}}, "agreement_of_the_methods": "Each of the defect's volumes and slopes has 3 methods. Of the 11 that aren't close to zero, they differ on the sign of 1 (the biaxial slope for the barrier on (1 0 0)), and their range is a median 11% of the largest size.", "series_in_r²SCAN": {"hydrostatic_pressure": {"volume_change_%": [-1.5, 0.0, 1.5], "pressure_GPa": [2.63, 0.0, -2.44], "lowest_form": {"mean_distance_from_K_to_its_6_nearest_O_Å": [2.479, 2.502, 2.526]}, "saddle": {"mean_distance_from_K_to_its_4_nearest_O_Å": [2.228, 2.246, 2.266]}, "barrier_eV": [1.895, 1.846, 1.792]}, "biaxial_strain_on_(0 0 1)_unless_another_is_named": {"strain_%": [-2.0, -1.0, 0.0, 1.0, 2.0], "stress_GPa": [-5.35, -2.6, 0.0, 2.47, 4.81], "volume_change_per_unit_strain": 1.0, "lowest_form": {"mean_distance_from_K_to_its_6_nearest_O_Å": [2.48, 2.489, 2.502, 2.518, 2.537]}, "saddle": {"plane": ["(0 0 1)", "(0 0 1)", null, "(0 1 0)", "(0 1 0)"], "mean_distance_from_K_to_its_4_nearest_O_Å": [2.235, 2.24, 2.246, 2.275, 2.3]}, "barrier_eV": [1.776, 1.817, 1.846, 1.698, 1.511]}, "uniaxial_stress_along_[1 1 0]_unless_another_is_named": {"strain_%": [-1.0, 0.0, 1.0], "stress_GPa": [-1.76, 0.0, 1.7], "volume_change_per_unit_strain": 0.34, "lowest_form": {"direction": ["[1 1 0]", null, "[1 -1 0]"], "mean_distance_from_K_to_its_6_nearest_O_Å": [2.513, 2.502, 2.522]}, "saddle": {"direction": ["[1 -1 0]", null, "[1 0 -1]"], "mean_distance_from_K_to_its_4_nearest_O_Å": [2.241, 2.246, 2.257]}, "barrier_eV": [1.862, 1.846, 1.866]}}, "run_times": ["r²SCAN relaxation and search for lower states of the perfect supercell, in the DFT code (160 atoms): 91 s on 16 vCPUs (AMD EPYC).", "r²SCAN relaxation and search for lower states, in the DFT code (161 atoms): 212 s on 16 vCPUs (Intel Xeon).", "r²SCAN relaxations and searches for lower states under strain of the perfect supercell, in the DFT code, 6 runs (160 atoms): 141 to 301 s each on 16 vCPUs (AMD EPYC).", "r²SCAN relaxations and searches for lower states under strain, in the DFT code (161 atoms): 1,566 s on 16 vCPUs (AMD EPYC 9755).", "r²SCAN saddle search and search for lower states, in the DFT code (161 atoms): 329 s on 16 vCPUs (AMD EPYC).", "r²SCAN saddle searches and searches for lower states under strain, in the DFT code (161 atoms): 1,768 s on 16 vCPUs (AMD EPYC 9755).", "HSE06 relaxation and search for lower states of the perfect supercell, in the DFT code (160 atoms): 33 s on one H200.", "HSE06 relaxation and search for lower states, in the DFT code (161 atoms): 764 s on 16 vCPUs (AMD EPYC).", "HSE06 saddle search and search for lower states, in the DFT code (161 atoms): 2,261 s on 16 vCPUs (Intel Xeon Platinum 8124M).", "PBEsol relaxation and search for lower states of the perfect supercell, in the DFT code (160 atoms): 94 s on 8 vCPUs (AMD EPYC).", "PBEsol relaxation and search for lower states, in the DFT code (161 atoms): 177 s on 8 vCPUs (Intel Xeon).", "PBEsol saddle search and search for lower states, in the DFT code (161 atoms): 180 s on 8 vCPUs (Intel Xeon)."]}